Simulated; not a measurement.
{"formula": "Mg5Te4S", "space_group": "I-4m2", "property": "band gap", "method": {"name": "HSE06, without phonons or spin–orbit coupling, but for the values that name the coupling", "program": "dft", "known_error": "In our tests on 150 semiconductors to which it gave 1 to 4 eV, HSE06 missed the measured gap by 0.3 eV on average, and was up to about 1 eV too narrow in ionic ones."}, "notes": ["The change that spin–orbit coupling makes to the gap is from HSE06 made self-consistent with it.", "In our tests on 16 gaps under 4 eV, HSE06 with the coupling was 0.2 eV narrower than measured on average, and it can be 1 eV narrower in an ionic crystal."], "values": {"band_gap_eV": 3.06, "gap_type": "direct", "valence_top_at": "Γ", "conduction_bottom_at": "Γ", "least_direct_gap_eV": 3.06, "band_gap_with_spin_orbit_eV": 2.78, "least_direct_gap_with_spin_orbit_eV": 2.78}, "structure": {"cell": {"a": 4.466, "c": 30.953}, "sites": [["Mg", "2a", 0, 0, 0], ["Mg", "4e", 0, 0, 0.2126], ["Mg", "4e", 0, 0, 0.3932], ["Te", "4f", 0, 0.5, 0.0534], ["Te", "4f", 0, 0.5, 0.6598], ["S", "2c", 0, 0.5, 0.25]], "relaxed_in": "r²SCAN+rVV10", "starting_structure": "a calculated one, made by putting other elements into a structure from the Materials Project or the Crystallography Open Database and relaxing it with the learned potential PET-OMat"}, "ground_state": {"method": "r²SCAN+rVV10", "program": "dft", "energy_above_hull_meV_per_atom": 38, "band_gap_eV": 2.77, "band_gap_with_spin_orbit_eV": 2.52, "magnetic_order": "none"}, "run_times": {"this_property": ["HSE06 single point with band energies (10 atoms, 25 k-points, bands at 1 k-point): 39 s on 16 vCPUs (Intel Xeon).", "HSE06 single point (10 atoms, 25 k-points): 15 s on 16 vCPUs (AMD EPYC).", "HSE06+SOC single point (10 atoms, 25 k-points): 78 s on 16 vCPUs (AMD EPYC).", "Together these used 35 vCPU-minutes."]}}